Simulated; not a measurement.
{"property": "capture of carriers at a defect's level", "host": "monoclinic HfO₂", "formula": "HfO2", "space_group": "P2_1/c", "defect": "Lu on a site of Hf next to Mg on a site of Hf", "symbol": "Lu_Hf–Mg_Hf", "level": "(-1/-2)", "method": "Every value is calculated by DFT, and not measured, in our plane-wave PAW DFT code. Each is under its method's name: the screened hybrid HSE06; DD-r²SCAN, which is r²SCAN with a share of 1/ε∞ = 0.22 of unscreened exact exchange; the middle-range hybrid HISS; or plain r²SCAN, whose gap is too narrow. The cell has 144 sites, on r²SCAN's lattice, with one mean-value k-point and smooth cutoffs centred on 510 eV (HSE06 and HISS) and 540 eV (DD-r²SCAN and r²SCAN). Each charge's start came from a search of many sites, shapes and spins in r²SCAN and HSE06, on an earlier build. HSE06 relaxed those starts. To find two states that a downhill path joins, one charge's structure is then given the other charge and relaxed. Each method relaxed both states at those spins, and followed each along the line through the minima, with closed shells kept unpolarised. Lower electronic states were searched for at both minima's structures, and not at the other points. The points take a looser SCF tolerance than the default, which moved a test's energy by under 0.2 meV. Where the carrier leaves its orbital on the defect, the difference of the two curves is extended as a straight line. Levels have Kumagai and Oba's correction (Phys. Rev. B 89, 195205), and count from that method's own band edges. The ions beyond the cell are added, as a second vibration that a point charge displaces, to the relaxation energies, Huang–Rhys factors, light, barriers and cross-sections. Cross-sections follow Alkauskas, Yan and Van de Walle (Phys. Rev. B 90, 075202), on each method's anharmonic curves. All take HSE06's electron–phonon coupling with the bands within 26 meV of the edge, uncorrected for the cell's charge, and a point charge's Sommerfeld factor at HSE06's harmonic mean mass. That analysis is by our own code. There is no spin–orbit coupling, dispersion term, vibrational entropy or narrowing of the gap by vibrations.", "lab_check": {"result": "This kind missed most of the marks that were set before it was compared with measurements. Only its levels passed. The figures are HSE06's, mostly for Si, Ge and GaN, and no gate oxide or silicon nitride was checked.", "levels": "Passed in HSE06 and DD-r²SCAN, and missed in the other two. 55 of 57 were found, and missed by 0.13 eV on average (10% of the gap), and by up to 0.67. DD-r²SCAN's missed by 0.13, HISS's by 0.18 and r²SCAN's by 0.28. Differences within a host missed by 0.14 eV, which is 90% of their mean size, though those over 0.2 eV had the right sign in 93% of pairs. The only three in oxides (Ga₂O₃ and ZnO) were all about 0.4 eV too shallow (34 to 71% of their depth). HSE06's gaps of GaN and AlN are 8% too narrow, and the other hybrids' 5 to 16% too wide. Oxides' gaps may be further off.", "relaxation_energies": "Missed. 20 were too large by 0.17 eV on average (53% of the measured mean), as an offset and not a factor, and the other hybrids' were larger still. In GaN about 0.07 eV of that comes from how the measured ones are defined. Changes within a host were good to 28%, and those over 0.1 eV had the right sign in 96% of pairs. Ten phonon energies were 37% too low, largely as they leave out the ions beyond the cell.", "light": "Missed. All 16 energies were too low, by 0.45 eV on average (17%; DD-r²SCAN's missed by 12% and HISS's by 11%) and by up to 1.3 in ZnO, though changes over 0.2 eV within a host all had the right sign. Ten widths in GaN were within 11% on average, but their order was unreliable.", "cross_sections": "Missed badly. 30 of 44 got a value. The 16 that release under three times their relaxation energy were off by a median factor of 10, and by up to 10⁵. The other 14 were off by a median factor of about 6,000, and by up to 10¹⁰ or more, nearly all too low, as were all 7 at attractive centres.", "barriers": "Missed. The cross-sections' own had a value for only 11, which missed by 0.02 eV on average, or as much as their size. Of the 16 classical barriers on the curves, 8 were under 0.1 eV, and the rest were 0.12 to 2.3 eV. So a high barrier or a small cross-section here doesn't show that the real capture is slow."}, "known_error": "A random sample, of 69 levels of 25 defects, was repeated in HSE06 in a cell about twice as large, at one k-point. In gaps over 2 eV the levels moved by 0.3% of the gap on average, the relaxation energies by 1.5% of their mean and the barriers by 5% of theirs. In narrower gaps those were 1.3%, 7% and 27%, the last mostly in a few cases. Cross-sections typically moved under twofold, but at worst by over 10⁵ (in Ge). By the later, fuller set of those repeats, about one in nine distances between the minima, and one in seven Huang–Rhys factors, moved by 10% or more. Searching 26 crossings in all coordinates changed their barriers by about 20% of their mean, and lowered 5 by over 0.1 eV. In a small cell, VASP's HSE06 repeated 172 sums of the two relaxation energies to 0.3% of their mean in the wider gaps, and to 0.5% in the narrower. In one more it ended in another electronic state, and was 55% higher. A barrier that rests on an extended curve is rough. Searching 61 defects again, with three times the random moves, found a lower state at 7 of their 183 stable charges (4%).", "definitions": "Q is the mass-weighted distance along the straight line from the higher charge's minimum (x = 0) to the lower's (x = 1). A charge's relaxation energy is its energy at the other's structure above its own minimum. Its phonon energy is from the cell's curvature along Q about that minimum, and its Huang–Rhys factor counts the phonons in its relaxation. A barrier on the curves is the least classical energy at which the two states meet, with the carrier at its band's edge. Tunnelling or a crossing off the line can make a real activation energy far lower, and a repulsive centre's field adds to it. Marcus's is (released − λ)²/4λ, for the mean relaxation energy λ, where the two are within twofold. A capture is inverted if it releases more than the final charge's relaxation energy. Light's energies are vertical ones, between the level and that band's edge. They're given where they lie in the gap and both charges keep the carrier on the defect, and don't show that it glows. A width is at half height, for a Gaussian. It takes one vibration along the line for all those in the cell, and so is narrower than they would give wherever soft and stiff ones both take part. A cross-section is for direct capture by many phonons alone, into one final structure, and is the coefficient over √(3kT/m), with the density-of-states mass. It leaves out capture through excited or hydrogen-like states, other vibrations, Auger capture and light, so a real one can be far larger. The carrier is taken to be in its band, though many oxides trap holes by themselves. A host's atom between the sites, with an empty site beside it, has sometimes just swung aside by about 1 Å, with its bonds whole. A small v is a vacancy.", "notes_with_values_in_HSE06_unless_they_name_another_method": ["In this host HSE06 traps a hole with no defect, about 0.11 eV from its band's edge. So a defect binds one only by as much as its level is deeper than that.", "Some of these results are doubtful; see the notes after them."], "band_gap_eV": {"HSE06": 5.72, "DD-r²SCAN": 6.58, "HISS": 6.58, "r²SCAN": 4.59}, "level_above_valence_band_eV": {"HSE06": 1.98, "DD-r²SCAN": 2.04, "HISS": 2.32, "r²SCAN": 0.95}, "distance_between_the_minima_u½Å": {"HSE06": 6.85, "DD-r²SCAN": 6.82, "HISS": 6.33, "r²SCAN": 7.07}, "longest_move_of_an_atom_Å": {"HSE06": 1.34, "DD-r²SCAN": 1.33, "HISS": 1.18, "r²SCAN": 1.36}, "part_of_each_relaxation_energy_from_ions_beyond_the_cell_eV": 0.28, "states": [{"charge": -1, "net_spin_μB": 0, "structure_in_HSE06": "One O lies between the sites, with 1 O at 1.45 Å, 1 Mg at 2.10 Å, 1 Lu at 2.38 Å and 1 Hf at 2.50 Å. One Mg lies on a 7-fold site of Hf, with 7 O at 2.05 to 2.34 Å. One Lu lies on a 7-fold site of Hf, with 7 O at 2.13 to 2.38 Å. A 3-fold site of O is empty, 1.28 Å from the O, 2.25 Å from the Mg and 2.04 Å from the Lu.", "relaxation_is_a_rough_one_from_an_extended_curve_in": "HSE06 and r²SCAN", "relaxation_energy_eV": {"HSE06": 2.65, "DD-r²SCAN": 2.83, "HISS": 3.55, "r²SCAN": 1.72}, "phonon_energy_meV": {"HSE06": 68, "DD-r²SCAN": 61, "HISS": 78, "r²SCAN": 58}, "Huang_Rhys_factor": {"HSE06": 38.0, "DD-r²SCAN": 45.0, "HISS": 45.0, "r²SCAN": 28.0}}, {"charge": -2, "net_spin_μB": 1, "structure_in_HSE06": "One Mg lies on a 7-fold site of Hf, with 6 O at 1.99 to 2.28 Å. One Lu lies on a 7-fold site of Hf, with 7 O at 2.12 to 2.34 Å. Those two atoms are 3.97 Å apart.", "relaxation_is_a_rough_one_from_an_extended_curve_in": "r²SCAN", "relaxation_energy_eV": {"HSE06": 4.13, "DD-r²SCAN": 4.56, "HISS": 4.69, "r²SCAN": 4.17}, "phonon_energy_meV": {"HSE06": 45, "DD-r²SCAN": 39, "HISS": 40, "r²SCAN": 45}, "Huang_Rhys_factor": {"HSE06": 88.0, "DD-r²SCAN": 110.0, "HISS": 110.0, "r²SCAN": 91.0}}], "electron_capture": {"reaction": "Lu_Hf–Mg_Hf(-1) + e⁻ → Lu_Hf–Mg_Hf(-2)", "centre": "repulsive", "energy_released_eV": {"HSE06": 3.74, "DD-r²SCAN": 4.54, "HISS": 4.26, "r²SCAN": 3.64}, "barrier_rests_on_an_extended_curve_in": "HSE06, DD-r²SCAN, HISS and r²SCAN", "barrier_on_the_curves_eV": {"HSE06": 0.05, "DD-r²SCAN": 0.01, "HISS": 0.06, "r²SCAN": 0.03}, "Marcus's_barrier_eV": {"HSE06": 0.01, "DD-r²SCAN": 0.05, "HISS": 0.0}, "doubts_on_the_cross_section": "In HSE06 and r²SCAN the curves cross close to the minimum at which the coupling was taken, where a coupling that is linear in the move vanishes, so the cross-section may be off tenfold or more, mostly by being too small. The coupling was taken at a minimum beyond the stretch over which the curves follow one orbital, so it may be another orbital's.", "direct_multiphonon_cross_section_at_300_K_cm²": {"HSE06": 7.3e-18, "r²SCAN": 9.7e-18}, "in_HSE06": {"coupling_eV_per_u½Å": 0.13, "coupling_taken_at": "Lu_Hf–Mg_Hf(-1)", "Sommerfeld_factor_at_300_K": 0.009, "coefficient_at_300_K_cm³_per_s": 6.9e-11, "cross_section_cm²": {"150 K": 1.5e-18, "450 K": 1.6e-17}, "its_activation_energy_near_300_K_eV": 0.05}}, "hole_capture": {"reaction": "Lu_Hf–Mg_Hf(-2) + h⁺ → Lu_Hf–Mg_Hf(-1)", "centre": "attractive", "energy_released_eV": {"HSE06": 1.98, "DD-r²SCAN": 2.04, "HISS": 2.32, "r²SCAN": 0.95}, "barrier_rests_on_an_extended_curve_in": "HSE06 and r²SCAN", "barrier_on_the_curves_eV": {"r²SCAN": "0.4 to 0.7, by where the extension begins"}, "Marcus's_barrier_eV": {"HSE06": 0.15, "DD-r²SCAN": 0.18, "HISS": 0.2}, "doubts_on_the_cross_section": "The coupling was taken at a minimum beyond the stretch over which the curves follow one orbital, so it may be another orbital's. An attractive centre often captures much faster through its hydrogen-like states.", "direct_multiphonon_cross_section_at_300_K_cm²": {"HSE06": 3.5e-18}, "in_HSE06": {"coupling_eV_per_u½Å": 0.021, "coupling_taken_at": "Lu_Hf–Mg_Hf(-1)", "Sommerfeld_factor_at_300_K": 30.0, "coefficient_at_300_K_cm³_per_s": 2.3e-11, "cross_section_cm²": {"150 K": 1.5e-23, "450 K": 2e-16}, "its_activation_energy_near_300_K_eV": 0.32}}, "agreement_between_methods": {"the_level_lies": {"in the gap's lower half": "HSE06, DD-r²SCAN, HISS and r²SCAN"}, "the_lower_barrier_on_the_curves_is": {"the electron's": "HSE06, DD-r²SCAN and HISS"}, "the_electron's_capture_is": {"not inverted": "HSE06, DD-r²SCAN, HISS and r²SCAN"}, "the_hole's_capture_is": {"not inverted": "HSE06, DD-r²SCAN, HISS and r²SCAN"}, "range_of_λ_among_the_hybrids_as_percent_of_its_mean": 20}, "atoms_in_HSE06": {"orbital_that_takes_the_carrier": "By Löwdin's projections at x = 0.5 and one k-point, which can make like atoms differ, it has 46% on O1 (mostly p), 29% on O2 (mostly p) and 7% on O11 (mostly p), and 3% on the half of the atoms that is furthest from the defect.", "bonds_and_near_distances_that_change_most_Å_from_-1_to_-2": ["O2–O1 1.454 → 2.841", "Hf1–O1 3.405 → 2.092", "Hf2–O1 2.504 → 3.661", "O1–O11 2.93 → 2.22", "O11–Mg1 2.317 → 2.612", "Hf3–O2 2.138 → 2.005", "Hf2–O2 2.107 → 1.982"], "columns": "atom | place at x = 0, in Å from the defect's middle | move to x = 1, in Å | moments at x = 0 and 1, in μB | Bader charges likewise", "nearest_atoms": ["Mg1 | -1.28 -1.58 0.14 | 0.08 0.04 0.14 | 0.00 0.00 | 1.77 1.77", "Lu1 | 1.66 1.20 -0.21 | -0.04 0.00 -0.09 | 0.00 0.04 | 2.24 2.24", "O1 | -0.32 0.21 0.66 | -0.08 -0.15 -1.33 | 0.00 0.57 | -0.76 -1.04", "O2 | -0.33 -0.56 1.90 | -0.13 -0.13 0.18 | 0.00 0.00 | -0.80 -1.39", "O3 | -1.92 -2.86 -1.32 | 0.01 0.05 0.00 | 0.00 0.00 | -1.44 -1.43", "O4 | 0.56 -2.43 0.41 | 0.00 -0.03 0.02 | 0.00 0.00 | -1.41 -1.40", "O5 | -2.35 -2.93 1.34 | 0.00 -0.02 0.00 | 0.00 0.00 | -1.44 -1.44", "O6 | 0.50 2.88 0.41 | -0.04 -0.07 0.03 | 0.00 0.00 | -1.36 -1.37", "O7 | 2.42 -0.32 1.17 | -0.06 0.03 -0.02 | 0.00 0.00 | -1.40 -1.42", "O8 | 0.84 1.82 -2.17 | 0.05 0.08 -0.10 | 0.00 0.00 | -1.38 -1.37", "O9 | 2.83 2.30 1.37 | -0.01 0.01 -0.01 | 0.00 0.00 | -1.41 -1.41", "O10 | 3.26 2.38 -1.32 | 0.00 0.00 -0.01 | 0.00 0.01 | -1.42 -1.42", "Hf1 | -0.88 0.87 -2.63 | 0.08 -0.06 0.05 | 0.00 0.00 | 2.72 2.75", "O11 | -2.22 -0.26 -1.52 | -0.18 0.07 -0.08 | 0.00 0.33 | -1.44 -1.20", "Hf2 | -1.69 0.85 2.66 | 0.04 -0.09 0.04 | 0.00 0.00 | 2.77 2.75", "Hf3 | 1.34 -1.85 2.25 | -0.13 0.07 0.02 | 0.00 0.00 | 2.76 2.76"]}, "curves_in_HSE06": {"columns": "x | Q in u½Å | the cell's energy in eV above its own minimum, of Lu_Hf–Mg_Hf(-1) | of Lu_Hf–Mg_Hf(-2). Brackets mark a point that the curve leaves out, as one charge's electrons are changing their state there or before it, and a dash one that wasn't obtained.", "points": ["-0.26 | -1.80 | 2.641 | –", "-0.20 | -1.40 | 1.438 | –", "-0.14 | -0.99 | 0.633 | –", "-0.09 | -0.62 | 0.222 | (4.299)", "0.00 | 0.00 | 0.000 | (3.842)", "0.10 | 0.69 | 0.191 | 3.012", "0.20 | 1.37 | 0.631 | 2.115", "0.30 | 2.06 | 1.168 | 1.474", "0.40 | 2.74 | 1.686 | 1.064", "0.50 | 3.43 | 2.098 | 0.806", "0.60 | 4.11 | 2.356 | 0.632", "0.70 | 4.80 | 2.451 | 0.479", "0.80 | 5.48 | 2.430 | 0.284", "0.90 | 6.17 | 2.363 | 0.088", "1.00 | 6.85 | (2.336) | 0.000", "1.13 | 7.76 | (2.582) | 0.239", "1.20 | 8.24 | (2.975) | 0.638", "1.28 | 8.80 | (3.785) | 1.450", "1.36 | 9.31 | (4.996) | 2.658"]}, "host_crystal": {"primitive_cell_Å": ["5.1136 0.0000 -0.0068", "0.0000 5.1816 0.0000", "-0.8647 0.0000 5.2237"], "supercell_matrix": [[-1, 2, -1], [1, 2, 1], [2, -1, -1]], "nearest_image_Å": 12.4, "means_over_directions_in_r²SCAN": {"optical_permittivity": 4.55, "static_permittivity": 17.6, "mean_longitudinal_optical_phonon_meV": 83}, "masses_of_one_band_and_valley_in_HSE06": {"electron": {"density_of_states": 1.6, "harmonic_mean": 1.3}, "hole": {"density_of_states": 3.1, "harmonic_mean": 2.7}}}, "notes_on_the_results": {"notes_with_values_in_HSE06_unless_they_name_another_method": ["At the other charge's structure Lu_Hf–Mg_Hf(-1) has a lower electronic state than the one whose values are given: by 1.08 eV in DD-r²SCAN (net spin 0 μB) and 1.27 eV in HISS (net spin 0 μB).", "This Lu_Hf–Mg_Hf(-2) lies 0.11 eV above the lowest that was found at that charge, and so is metastable. The level between the two charges' lowest states is at 1.87 eV from the valence band's edge.", "Lu_Hf–Mg_Hf(-2) is never the lowest charge (a negative U), by at least 0.22 eV: -1 and -3 are equal at 1.65 eV from the valence band's edge.", "In HSE06, DD-r²SCAN and HISS the carrier changes its orbital on the defect between the minima. The curves keep to one orbital, so barriers beyond that change are less sure.", "In HSE06 a curve has a hump between the minima, so the straight line is a poor path, and its barriers, phonon energies and cross-sections may be far off.", "In DD-r²SCAN and HISS an atom ended over 0.25 Å from its start, so the values are for another structure than HSE06's.", "In DD-r²SCAN the relaxation energy of Lu_Hf–Mg_Hf(-1) is from a calculated point that the curves leave out, where the carrier has partly spread. The extended curve passes above it, at 3.13 eV, since the spreading lowers that point and the extension can overshoot.", "In DD-r²SCAN, HISS and r²SCAN an atom moves by over 0.6 Å, so one straight vibration describes the change only roughly."]}, "run_times": ["HSE06 relaxation and search for lower electronic states in our DFT code, 4 runs (144 atoms): 40 to 134 s each on one H100.", "HSE06 in our DFT code: both charges' relaxations, the points of both curves, and the searches for lower electronic states (144 atoms): 407 s on one H100.", "HSE06 relaxation of the perfect supercell, and band edges in the primitive cell, in our DFT code (144 atoms): 19 s on one H200.", "HSE06 electron–phonon couplings with the band edges in our DFT code (144 atoms): 74 s on one H100.", "DD-r²SCAN in our DFT code: both charges' relaxations, the points of both curves, and the searches for lower electronic states (144 atoms): 659 s on one H100.", "DD-r²SCAN relaxation of the perfect supercell, and band edges in the primitive cell, in our DFT code (144 atoms): 17 s on one H200.", "HISS in our DFT code: both charges' relaxations, the points of both curves, and the searches for lower electronic states (144 atoms): 464 s on one H100.", "HISS relaxation of the perfect supercell, and band edges in the primitive cell, in our DFT code (144 atoms): 49 s on one H200.", "r²SCAN in our DFT code: both charges' relaxations, the points of both curves, and the searches for lower electronic states (144 atoms): 1,902 s on 32 vCPUs (Intel Xeon 6975P-C).", "r²SCAN relaxation of the perfect supercell, and band edges in the primitive cell, in our DFT code (144 atoms): 20 s on 32 vCPUs (AMD EPYC)."]}